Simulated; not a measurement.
{"formula": "Rb2Cu3PuF12", "space_group": "P-1", "property": "orbital make-up of the electronic states", "method": {"name": "r²SCAN+U (U = 1 eV on Pu), with Löwdin's projections of the states", "program": "dft", "known_error": "We haven't tested it with a U on an f shell, and without a U another choice of orbitals often changes a share by 10 to 60% of itself, and typically moves a centre by 0.1 eV, or by 0.3 for an early metal's d and 0.7 for a metal's p."}, "notes": ["The DFT code projects the states on free atoms' orbitals, made orthogonal by Löwdin's method, and our own script averages over energy, so counts and shares are approximate.", "A shell's centre is the mean energy of the middle 80% of its filled states, over all its element's atoms, and its marks are the means around their 10% and 90% points. Its count includes its share of the bonds, so a formally empty shell has one too.", "What a shell has below the lowest energy that is counted, as in the 2s bands of N, O and F, is left out, so its count can be short.", "Energies are from the valence-band top, and states are counted down to −12 eV, or −17 for Rb 4p. A shell may have gaps between its marks, so its centre is a mean and needn't be a level. Weight in a distant band can pull a mark far out, and the centre too.", "The U lowers the filled states of the shell that it acts on and raises the empty ones, so these figures depend on its size.", "In reality the 5f states of Pu are much changed by spin–orbit coupling and by correlation, which are left out, so their figures are only a rough guide.", "The shares of the highest filled and the lowest empty state are means over any states that are degenerate with them. Those within 0.3 eV can differ, since a flatter band nearby can outweigh that state.", "The rest of the states lies in shells that aren't named, such as most elements' outer s, or in no orbital, as between the atoms. Most metals' empty p shells aren't projected on, so their neighbours' counts and shares take in part of that weight.", "The d shell of Pu is wide enough to take in part of the neighbours' states, so its weight in the filled states can be too high.", "These states are calculated without spin–orbit coupling, which would split Rb 4p.", "The remaining notes are on the crystal's structure and ground state.", "The crystal's structure is within 0.1 Å of space group C2/m.", "r²SCAN+U can choose the wrong magnetic order, or give one to a crystal that really has none."], "caution": "The crystal's structure or ground state is in some doubt; see the notes after the results.", "values": {"filled_shells": {"Rb 4p": {"electrons_per_atom": 6.0, "centre_eV": -9.8, "lower_mark_eV": -9.9, "upper_mark_eV": -9.7}, "Cu 3d": {"electrons_per_atom": 9.1, "centre_eV": -1.95, "lower_mark_eV": -5.1, "upper_mark_eV": -0.6}, "Pu 6d": {"electrons_per_atom": 1.1, "centre_eV": -4.77, "lower_mark_eV": -5.5, "upper_mark_eV": -3.8}, "Pu 5f": {"electrons_per_atom": 4.7, "centre_eV": -2.08, "lower_mark_eV": -4.4, "upper_mark_eV": -1.0}, "F 2p": {"electrons_per_atom": 5.6, "centre_eV": -4.15, "lower_mark_eV": -5.8, "upper_mark_eV": -2.4}}, "shares_within_0.3_eV_of_the_valence_band_top_percent": {"Cu 3d": 78, "F 2p": 16, "Pu 5f": 2, "the rest": 4}, "shares_within_0.3_eV_of_the_conduction_band_bottom_percent": {"Pu 5f": 55, "Cu 3d": 33, "F 2p": 10, "the rest": 3}, "shares_of_the_highest_filled_state_percent": {"Cu 3d": 73, "F 2p": 20, "Pu 5f": 3, "the rest": 4}, "shares_of_the_lowest_empty_state_percent": {"Cu 3d": 80, "F 2p": 14, "Pu 5f": 1, "the rest": 5}, "other_spins_edge_below_the_valence_band_top_eV": 0.17, "other_spins_edge_above_the_conduction_band_bottom_eV": 0.51, "top_and_bottom_have_opposite_spins": false}, "structure": {"cell": {"a": 7.187, "b": 7.194, "c": 7.947, "alpha": 90.06, "beta": 116.86, "gamma": 119.92}, "sites": [["Rb", "2i", 0.3362, 0.4601, 0.7086], ["Cu", "1a", 0, 0, 0], ["Cu", "1c", 0, 0.5, 0], ["Cu", "1d", 0.5, 0, 0], ["Pu", "1f", 0.5, 0, 0.5], ["F", "2i", 0.0927, 0.2959, 0.0003], ["F", "2i", 0.2407, 0.6459, 0.3357], ["F", "2i", 0.2717, 0.1244, 0.3404], ["F", "2i", 0.276, 0.0799, 0.9725], ["F", "2i", 0.3, 0.7013, 1], ["F", "2i", 0.3093, 0.8769, 0.6614]], "relaxed_in": "r²SCAN+U (U = 1 eV on Pu)", "starting_structure": "a calculated one from the Alexandria database"}, "ground_state": {"method": "r²SCAN+U", "program": "dft", "energy_above_hull_meV_per_atom": 62, "magnetic_order": "ferrimagnetic"}, "notes_on_the_results": {"notes": ["The highest energy at which Rb 4p holds most of the states is −9.69 eV, and the next band begins 2.40 eV above that.", "The remaining notes are on the crystal's structure and ground state.", "The crystal's relaxation began in space group R-3m with 18 atoms in the primitive cell, and didn't keep that symmetry.", "The ground state's moments on plutonium are the spins alone, without the orbital moments that spin–orbit coupling brings. The real moments on plutonium, and their order, may be quite different, or they may vanish.", "Against the structure on which the magnetic orders were first compared, the lowest one's relaxation shifts atoms by up to 0.04 Å.", "The electrons with a U may settle in several states, and this is the lowest that a search found in this cell. An order of f orbitals can distort a crystal far more here than it really does.", "The crystal has moments on Cu, which has no U, and in our tests on such compounds the gap in r²SCAN+U was typically a third of HSE06's."]}, "run_times": {"this_property": ["r²SCAN+U single point with density of states (18 atoms, 100 k-points, 880-point k-mesh for the density of states, spin-polarised): 11 min on 16 vCPUs (Intel Xeon)."]}}